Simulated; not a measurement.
{"formula": "Cs2HgTiS4", "space_group": "Fddd", "property": "relaxed structure and formation energy", "method": {"name": "r²SCAN+rVV10", "program": "dft"}, "notes": ["A learned potential took the relaxation's first steps, and DFT finished it. No distortion of lower symmetry was looked for, except any that an order of spins or orbitals brings, so the crystal may be unstable against one.", "The values with spin–orbit coupling rest on a further run, with no atom moved. All the others leave it out.", "The hull is built from a list of measured and predicted phases of these elements, in the same method. Most of those were relaxed by a learned potential and then loosely by DFT, which in a few left the potential's cell as it was.", "In our tests the cohesive energies of 22 transition metals missed by 0.4 eV per atom on average, and a compound carries its elements' errors in proportion.", "Our list of phases has no other structure of this formula, so none was compared.", "The gap in r²SCAN+rVV10 is typically 20 to 30% too narrow, by our tests."], "structure": {"origin_choice": 2, "cell": {"a": 5.983, "b": 13.969, "c": 24.365}, "sites": [["Cs", "16g", 0.125, 0.125, 0.4455], ["Hg", "8a", 0.125, 0.125, 0.125], ["Ti", "8b", 0.125, 0.125, 0.625], ["S", "32h", 0.0891, 0.2786, 0.929]], "relaxed_in": "r²SCAN+rVV10", "before_relaxation": {"source": "a guess, made by putting other elements into another crystal's structure, and relaxing or resizing it with learned potentials", "space_group": "Fddd", "origin_choice": 2, "cell": {"a": 5.965, "b": 14.406, "c": 24.862}, "sites": [["Cs", "16g", 0.125, 0.125, 0.4465], ["Hg", "8a", 0.125, 0.125, 0.125], ["Ti", "8b", 0.125, 0.125, 0.625], ["S", "32h", 0.0881, 0.2803, 0.9279]]}}, "values": {"formation_energy_eV_per_atom": -1.294, "energy_above_hull_meV_per_atom": 11, "cohesive_energy_eV_per_atom": 3.73, "band_gap_eV": 2.76, "gap_is_direct": false, "least_direct_gap_eV": 2.81, "density_g_per_cm3": 4.19, "volume_Å3_per_atom": 31.82, "magnetic_order": "none", "formation_energy_with_spin_orbit_eV_per_atom": -1.3, "band_gap_with_spin_orbit_eV": 2.76, "least_direct_gap_with_spin_orbit_eV": 2.8, "dimensions_of_bonding": 3, "is_polar": false, "nearest_neighbours_Å": {"Ti–S": 2.28, "Hg–S": 2.54, "Cs–S": 3.53}, "neighbours": {"Cs": "8 S at 3.53 to 3.88 Å", "Hg": "4 S at 2.54 Å and 2 Ti at 2.99 Å [HgS₄ tetrahedron, angles 96 to 118°]", "Ti": "4 S at 2.28 Å and 2 Hg at 2.99 Å [TiS₄ tetrahedron]", "S": "1 Ti at 2.28 Å, 1 Hg at 2.54 Å (Ti–S–Hg 76°) and 4 Cs at 3.53 to 3.88 Å"}, "lowest_mixture_of_other_formulas": [{"formula": "Cs2TiS3", "space_group": "Cmcm", "share_of_atoms": 0.75, "formation_energy_eV_per_atom": -1.66, "structure_is_from": "the Materials Project"}, {"formula": "HgS", "space_group": "P3_221", "share_of_atoms": 0.25, "formation_energy_eV_per_atom": -0.242, "structure_is_from": "the Materials Project"}], "energy_above_that_mixture_meV_per_atom": 11}, "notes_on_the_results": {"notes": ["Through its 4 S, Hg shares edges with 2 Ti. Through its 4 S, Ti shares edges with 2 Hg. That count leaves out Cs.", "The formation energy is relative to bcc Cs, solid Hg, ω-Ti (lower in r²SCAN+rVV10 than its usual form) and orthorhombic S₈.", "The relaxed crystal is itself among the listed phases, one built by analogy with a form of Cs₂ZnTiS₄.", "No moments survive from a start with parallel spins.", "The band gap is indirect, from a point near k = (0.5, 0, 0.33) to Γ. The least direct gap lies at a point near k = (0.49, 0, 0.05). Here k is in the reciprocal axes of the conventional cell."], "on_the_method": {"known_error": "On compounds with a large volume per atom in our tests, it missed measured formation enthalpies by 0.06 eV per atom and volumes by 1.7% on average. Its competing phases and elements may have used any of our builds. Put on one zero, their energies agreed within 0.13 meV per atom in nine of ten, but about one magnetic run in fifty ended in another state."}}, "run_times": {"relaxation_and_ground_state": ["The learned potential PET-MAD, first guess at the structure, which DFT may not use (16 atoms): 11 s on 4 vCPUs (Intel Xeon).", "r²SCAN+rVV10 single point, 2 runs (16 atoms): 13 s (15 k-points) and 27 s (20 k-points, spin-polarised) on 4 vCPUs (Intel Xeon).", "r²SCAN+rVV10 single point (16 atoms, 80 k-points): 14 s on 16 vCPUs (Intel Xeon).", "r²SCAN+rVV10 relaxation (16 atoms, 20 k-points, 5 steps): 16 s on 16 vCPUs (Intel Xeon).", "r²SCAN+rVV10 single point with band energies, 3 runs (16 atoms, 20 k-points): from 8 s (bands at 46 k-points) to 16 s (bands at 29 k-points) on 16 vCPUs, summing to 34 s.", "r²SCAN+rVV10+SOC single point with band energies (16 atoms, 15 k-points, bands at 12 k-points): 13 s on 16 vCPUs (Intel Xeon).", "Together these used 24 vCPU-minutes."]}}